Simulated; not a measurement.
{"material": "amorphous SiO₂/largely crystalline HfO₂ with an oxide layer of 75% Nd and 25% In", "family": "dipole layers between amorphous silica and largely crystalline hafnia", "design": {"dopant": "In", "codopant": "Nd", "share": 75}, "added_cations_1e14_per_cm2": {"In": 1.81, "Nd": 5.44}, "method": "Learned potentials made this structure. NEP89 quenched the two films, and PET-MAD relaxed them, and then, with every mass set to 25 u, melted the middle of the stack at 5000 K, held it at 3200 K for 4.5 ps, cooled it to 1400 K in 9 ps and then to 100 K, and relaxed it. r²SCAN in our DFT code at 500 eV (PAW, Γ point, dipole correction) then relaxed it for up to 12 steps, towards 0.12 eV/Å. Atoms tagged 0 stayed where the potentials put them, and those tagged 2 moved as one body. The undoped stacks' and crystalline oxides' values were calculated beforehand in our DFT code, with the same PAW files. A threshold shift is the vacuum step of a blank, which is the same stack with a layer of HfO₂, less this stack's. The learned potential is poor for open 4f shells, so it melted La in place of Nd, and only the DFT relaxation tells the two apart. There Nd is trivalent, with its 4f electrons held in the core, so their levels are left out of the gap.", "check_against_measurements": "This method missed its check: for six elements, differences between mean shifts were 0.32 V off, where 0.25 was allowed and predicting no change gives 0.44. That supports a large change's direction, and not its size. The other quantities are unchecked. No measured shift was compared for In. No measured shift was compared for Nd.", "limits": "There is no silicon channel, gate metal or fixed charge, and the layer was put at the interface by hand. The potentials have no explicit long-range electrostatics. PET-MAD's energies favour large dipoles more than r²SCAN's do, so it probably exaggerates differences between layers. The slab's free faces can set its gap. The melt's height is fixed by an assumed volume for each oxide, which the added thickness mostly repeats.", "note": "This is one small glass. Its step scatters from glass to glass by 0.6 to 1.2 V, depending on the layer, so only the mean of many is a prediction. A state's shares are as our DFT code divides it among the atoms, and another division would give other shares.", "caution": "Some of these results are doubtful; see the notes after them.", "zero_of_the_shifts": "The blank only adds HfO₂ to HfO₂, which should shift nothing, yet its vacuum step lies 0.26 ± 0.05 V from that of the stack with no layer, for an unknown cause. So the zero of these shifts is unsure by about that much, and those from the blank were mostly more negative than the measured ones.", "threshold_shift_of_all_cells_V": {"mean": -0.506, "standard_error": 0.07, "cells": 128, "mean_from_the_stack_with_no_layer": -0.242}, "r2SCAN": {"vacuum_step_hafnia_less_silica_eV": -0.542, "slab_gap_eV": 3.706, "highest_filled_state_shares": {"Si": 0.0, "O": 0.95, "Hf": 0.05, "In": 0.0, "Nd": 0.0}, "lowest_empty_state_shares": {"Si": 0.04, "O": 0.55, "Hf": 0.07, "In": 0.29, "Nd": 0.04}, "threshold_shift_V": -1.433, "largest_force_left_eV_per_angstrom": 0.504, "dopants": {"In": {"effective_coordination_number": 4.66, "oxygen_bond_angstrom": 2.136, "share_of_its_oxygens_on_Si": 0.33, "share_of_its_oxygens_on_Hf": 0.56}, "Nd": {"effective_coordination_number": 5.65, "oxygen_bond_angstrom": 2.379, "share_of_its_oxygens_on_Si": 0.45, "share_of_its_oxygens_on_Hf": 0.55}}, "Si_O_Si_bridges": 40, "oxygens_on_one_Si": 16, "O_O_bonds": 0}, "structure_from_the_learned_potentials": {"cell_angstrom": [10.5, 10.5, 30.0], "elements": "Si Si O O O Si O Si Si O O Si O O Si O O O O O O Si O O Si Si Si Si O O O Si O O O O Si O Si O O O O O Si O O O Si O O Si O Si O O Si O O O Si O Si O O O O O Si O Si O O O O Hf O Hf O Hf O O Hf O Hf Hf O O Hf O O O Hf O Hf O Hf O O O Hf O Hf O Hf Hf O Hf O O O O O O O O O O O O Hf O O O O Hf Hf O O Hf O O O Hf Hf Hf O Hf O O Hf O O O O O In O O O Nd O O Nd Nd Nd O Nd In O O O O Nd", "tags": "01101100010001111011011010111101100111011111110010010011101000001100010021211111222212222112121221111122111221211121212122121212122221222111221111111111111111111111", "positions_angstrom": [[5.265, 9.789, 6.507], [7.554, 5.769, 9.615], [2.722, 6.09, 11.438], [4.364, 3.748, 6.911], [7.137, 7.892, 13.314], [1.972, 5.038, 12.448], [2.082, 4.79, 7.562], [4.171, 7.804, 8.52], [0.012, 1.104, 7.234], [9.109, 8.499, 10.047], [4.382, 6.175, 8.239], [0.307, 8.926, 6.242], [2.952, 1.602, 7.716], [0.592, 4.603, 11.67], [10.356, 8.072, 11.036], [7.159, 5.348, 12.702], [4.905, 6.976, 12.456], [5.263, 8.869, 7.884], [7.087, 0.37, 14.268], [0.643, 9.509, 10.993], [6.665, 4.502, 9.032], [6.532, 6.809, 12.266], [1.789, 2.92, 9.453], [0.81, 10.486, 6.345], [2.732, 10.007, 14.221], [8.231, 9.89, 6.479], [3.683, 7.365, 11.479], [0.237, 5.786, 17.279], [2.976, 3.77, 12.596], [2.115, 0.32, 12.911], [0.596, 0.721, 8.732], [6.905, 4.261, 13.907], [0.287, 4.131, 19.009], [3.448, 6.298, 5.871], [4.139, 8.991, 5.58], [8.744, 5.332, 10.646], [2.088, 10.045, 11.497], [7.441, 2.371, 10.455], [2.056, 1.378, 9.05], [2.895, 8.705, 11.91], [0.436, 6.791, 10.205], [2.528, 0.498, 15.521], [6.741, 6.797, 10.619], [5.309, 3.952, 13.803], [10.327, 5.278, 10.421], [4.678, 1.725, 12.598], [1.498, 8.148, 5.451], [10.365, 4.466, 9.038], [8.442, 1.399, 14.235], [6.758, 9.815, 5.82], [2.825, 8.132, 7.662], [6.199, 3.208, 9.932], [8.307, 6.558, 8.331], [2.994, 7.885, 6.054], [4.212, 7.927, 10.076], [2.658, 0.474, 10.268], [4.523, 3.319, 12.505], [8.932, 0.849, 6.87], [1.69, 5.05, 17.135], [9.318, 9.075, 5.553], [3.603, 5.219, 7.132], [0.397, 2.699, 7.123], [4.455, 2.186, 7.518], [5.073, 0.924, 6.681], [5.217, 3.791, 11.115], [1.828, 8.715, 14.576], [5.297, 2.321, 8.917], [10.45, 8.149, 7.66], [1.056, 3.74, 8.232], [9.954, 7.707, 12.497], [9.045, 8.014, 8.49], [8.076, 9.159, 7.912], [2.143, 5.634, 24.489], [3.751, 4.391, 19.015], [9.139, 5.634, 24.486], [9.165, 8.341, 19.419], [9.18, 6.954, 20.837], [3.681, 5.729, 20.452], [1.905, 6.896, 20.438], [7.352, 0.705, 20.27], [9.132, 2.825, 24.545], [2.138, 0.384, 24.495], [0.39, 1.676, 24.123], [0.394, 0.422, 22.54], [0.436, 0.565, 20.26], [9.145, 9.513, 23.026], [9.144, 0.385, 24.497], [0.389, 3.148, 22.737], [3.891, 6.924, 24.122], [5.548, 1.961, 20.58], [7.502, 4.36, 18.852], [5.64, 8.074, 24.549], [7.605, 5.609, 20.443], [5.636, 0.384, 24.482], [5.666, 0.104, 12.906], [7.399, 0.417, 22.539], [2.142, 4.262, 23.018], [9.113, 4.428, 20.971], [2.051, 4.419, 20.881], [5.699, 4.305, 17.113], [5.617, 3.331, 18.896], [5.66, 9.862, 20.799], [9.136, 4.259, 23.02], [7.377, 5.67, 22.539], [0.289, 5.59, 20.43], [3.972, 0.708, 20.454], [9.204, 1.329, 15.659], [5.634, 4.264, 23.022], [2.143, 2.826, 24.546], [3.733, 9.992, 18.821], [2.141, 8.076, 24.548], [9.196, 1.602, 20.102], [0.375, 9.415, 18.877], [2.164, 9.752, 20.858], [7.395, 8.394, 22.737], [5.658, 4.843, 20.722], [5.636, 5.632, 24.5], [9.272, 9.689, 20.934], [3.879, 0.415, 22.534], [2.186, 1.801, 20.523], [5.642, 9.505, 23.018], [5.633, 2.824, 24.546], [3.912, 2.044, 18.348], [3.892, 8.39, 22.729], [10.469, 6.735, 18.621], [3.886, 1.675, 24.115], [2.066, 3.165, 19.028], [3.888, 3.138, 22.721], [4.137, 7.336, 19.413], [7.39, 6.923, 24.124], [0.394, 8.394, 22.727], [0.395, 5.671, 22.534], [7.383, 3.144, 22.727], [2.343, 8.457, 19.212], [0.394, 6.928, 24.117], [2.142, 9.512, 23.02], [3.895, 5.667, 22.538], [7.158, 5.58, 17.079], [2.367, 8.33, 17.238], [6.13, 7.217, 16.476], [7.386, 1.678, 24.118], [9.146, 8.074, 24.549], [9.317, 5.06, 16.882], [7.475, 5.134, 15.129], [4.304, 9.611, 14.001], [7.531, 6.957, 18.849], [6.885, 8.844, 15.283], [9.239, 0.934, 12.921], [1.569, 5.691, 13.849], [6.974, 1.788, 18.542], [8.569, 0.489, 10.831], [5.65, 9.993, 16.548], [7.754, 2.882, 13.879], [5.774, 8.635, 18.436], [0.362, 9.553, 16.27], [9.154, 2.619, 17.882], [7.793, 9.724, 18.884], [9.467, 6.558, 14.31], [3.976, 0.541, 16.949], [0.433, 6.928, 16.082], [0.817, 1.574, 18.385], [8.876, 8.479, 15.656], [6.586, 10.111, 11.329], [2.752, 6.655, 15.677]]}, "structure_after_r2SCAN": {"cell_angstrom": [10.5, 10.5, 30.0], "elements": "Si Si O O O Si O Si Si O O Si O O Si O O O O O O Si O O Si Si Si Si O O O Si O O O O Si O Si O O O O O Si O O O Si O O Si O Si O O Si O O O Si O Si O O O O O Si O Si O O O O Hf O Hf O Hf O O Hf O Hf Hf O O Hf O O O Hf O Hf O Hf O O O Hf O Hf O Hf Hf O Hf O O O O O O O O O O O O Hf O O O O Hf Hf O O Hf O O O Hf Hf Hf O Hf O O Hf O O O O O In O O O Nd O O Nd Nd Nd O Nd In O O O O Nd", "tags": "01101100010001111011011010111101100111011111110010010011101000001100010021211111222212222112121221111122111221211121212122121212122221222111221111111111111111111111", "positions_angstrom": [[5.265, 9.789, 6.507], [7.558, 5.76, 9.617], [2.477, 6.631, 11.804], [4.364, 3.748, 6.911], [7.163, 7.769, 13.414], [1.838, 5.295, 12.559], [2.082, 4.79, 7.562], [4.171, 7.804, 8.52], [0.012, 1.104, 7.234], [9.194, 8.632, 10.018], [4.382, 6.175, 8.239], [0.307, 8.926, 6.242], [2.952, 1.602, 7.716], [0.65, 4.695, 11.617], [10.427, 8.05, 10.973], [7.182, 5.281, 12.677], [4.946, 6.957, 12.445], [5.263, 8.869, 7.884], [6.675, 0.391, 14.486], [0.978, 9.276, 10.983], [6.665, 4.502, 9.032], [6.577, 6.76, 12.288], [1.796, 2.925, 9.44], [0.81, 10.486, 6.345], [2.225, 10.133, 14.402], [8.231, 9.89, 6.479], [3.743, 7.6, 11.6], [0.124, 5.723, 17.292], [3.004, 4.174, 12.641], [1.878, 0.398, 12.967], [0.596, 0.721, 8.732], [6.922, 4.255, 13.939], [0.394, 3.78, 18.994], [3.448, 6.298, 5.871], [4.139, 8.991, 5.58], [8.729, 5.279, 10.637], [2.196, 10.15, 11.562], [7.376, 2.297, 10.493], [2.056, 1.378, 9.05], [3.428, 9.159, 12.057], [0.381, 6.784, 10.054], [1.981, 0.551, 15.734], [6.782, 6.816, 10.633], [5.306, 4.062, 13.838], [10.306, 5.294, 10.393], [4.397, 1.88, 12.755], [1.498, 8.148, 5.451], [10.365, 4.466, 9.038], [8.14, 1.278, 14.42], [6.758, 9.815, 5.82], [2.825, 8.132, 7.662], [6.187, 3.202, 9.951], [8.307, 6.558, 8.331], [2.994, 7.885, 6.054], [4.082, 7.927, 10.073], [2.682, 0.594, 10.327], [4.466, 3.482, 12.56], [8.932, 0.849, 6.87], [1.637, 5.224, 17.036], [9.318, 9.075, 5.553], [3.603, 5.219, 7.132], [0.397, 2.699, 7.123], [4.455, 2.186, 7.518], [5.073, 0.924, 6.681], [5.193, 3.783, 11.132], [1.309, 8.819, 14.609], [5.297, 2.321, 8.917], [10.45, 8.149, 7.66], [1.056, 3.74, 8.232], [9.884, 7.635, 12.368], [9.045, 8.014, 8.49], [8.076, 9.159, 7.912], [2.098, 5.221, 24.554], [3.69, 3.935, 19.037], [9.094, 5.221, 24.55], [9.066, 7.943, 19.538], [9.125, 6.539, 20.933], [3.645, 5.303, 20.463], [1.883, 6.49, 20.536], [7.309, 0.327, 20.316], [9.087, 2.411, 24.61], [2.093, -0.03, 24.56], [0.345, 1.262, 24.188], [0.349, 0.009, 22.604], [0.336, 0.148, 20.361], [9.1, 9.1, 23.09], [9.099, -0.028, 24.562], [0.344, 2.735, 22.802], [3.846, 6.51, 24.186], [5.512, 1.566, 20.598], [7.458, 3.984, 18.903], [5.596, 7.66, 24.613], [7.563, 5.188, 20.514], [5.591, -0.03, 24.546], [5.156, 0.166, 13.195], [7.354, 0.003, 22.604], [2.097, 3.848, 23.083], [9.101, 4.011, 21.003], [2.038, 3.994, 20.95], [5.759, 3.918, 17.094], [5.582, 2.905, 18.844], [5.635, 9.452, 20.875], [9.091, 3.846, 23.084], [7.332, 5.257, 22.604], [0.28, 5.184, 20.487], [3.963, 0.303, 20.541], [8.934, 1.24, 15.844], [5.589, 3.85, 23.087], [2.098, 2.413, 24.611], [3.716, 9.516, 19.028], [2.096, 7.663, 24.612], [9.141, 1.238, 20.202], [0.244, 9.042, 18.96], [2.046, 9.282, 20.922], [7.35, 7.981, 22.801], [5.6, 4.455, 20.764], [5.591, 5.218, 24.565], [9.19, 9.31, 21.014], [3.834, 0.001, 22.599], [2.112, 1.337, 20.646], [5.597, 9.092, 23.083], [5.588, 2.411, 24.611], [3.794, 1.536, 18.42], [3.847, 7.977, 22.793], [10.46, 6.441, 18.774], [3.841, 1.261, 24.18], [2.064, 2.66, 19.163], [3.843, 2.725, 22.785], [3.985, 6.852, 19.264], [7.345, 6.51, 24.188], [0.349, 7.981, 22.791], [0.35, 5.258, 22.599], [7.338, 2.731, 22.792], [2.235, 8.077, 19.286], [0.349, 6.514, 24.182], [2.098, 9.099, 23.085], [3.85, 5.254, 22.602], [7.14, 5.295, 17.128], [2.279, 8.519, 17.236], [6.212, 6.993, 16.6], [7.342, 1.264, 24.182], [9.101, 7.66, 24.614], [9.278, 4.836, 17.031], [7.549, 5.14, 15.126], [3.831, 9.784, 14.487], [7.439, 6.581, 18.968], [6.729, 8.756, 15.428], [8.891, 0.68, 13.128], [1.216, 5.762, 13.957], [6.987, 1.429, 18.588], [8.133, 0.285, 11.101], [5.389, 9.579, 16.753], [7.63, 2.805, 13.98], [5.697, 8.242, 18.576], [0.055, 9.672, 16.54], [9.118, 2.405, 18.064], [7.713, 9.329, 18.951], [9.311, 6.82, 14.341], [3.576, -0.068, 17.041], [0.103, 7.035, 16.285], [0.7, 1.136, 18.449], [8.729, 8.66, 15.618], [6.154, 10.085, 11.692], [2.388, 6.85, 15.648]]}, "notes_on_the_results": {"known_limit": "Where our DFT code holds a lanthanide's 4f shell in the core, it uses pslibrary's PAW files with an added f projector. That projector was set by agreement with VASP, so a repeat in VASP isn't wholly independent. "}, "run_times": ["melt and quench of 2 cells with the learned potential PET-MAD, 64 runs (164 atoms): 2,383 to 6,488 s each on 4 vCPUs (AMD EPYC, Intel Xeon).", "r²SCAN relaxation in our DFT code, 128 runs (164 atoms): 178 to 1,226 s each on 16 vCPUs (AMD EPYC, Intel Xeon).", "HSE06 single point in our DFT code, 4 runs (164 atoms): 500 to 1,017 s each on 16 vCPUs (AMD EPYC, Intel Xeon)."]}